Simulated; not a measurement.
{"formula": "Cs2HgSn3Se8", "space_group": "P2_12_12_1", "property": "relaxed structure and ground state", "method": {"name": "PBE+D3", "program": "dft", "in_general": "The crystal is relaxed with density functional theory in a plane-wave PAW code, using PBE+D3, with spin. That is PBE, a GGA functional, with the D3(BJ) correction for dispersion forces. DFT starts from a learned potential's guess (PET-MAD or PET-OMat) where that lies near the starting structure, and from the starting structure too where the guess goes far. A few collinear magnetic orders are tried wherever a moment survives, and the relaxation keeps the starting symmetry unless such an order lowers it. All this is at 0 K, for perfectly ordered crystals, without zero-point energy, spin–orbit coupling or a Hubbard U."}, "structure": {"cell": {"a": 7.954, "b": 12.554, "c": 18.543}, "sites": [["Cs", "4a", 0.2376, 0.1835, 0.1592], ["Cs", "4a", 0.2493, 0.1185, 0.5481], ["Hg", "4a", 0.0162, 0.9967, 0.3462], ["Sn", "4a", 0.0084, 0.4797, 0.6532], ["Sn", "4a", 0.2314, 0.4198, 0.9832], ["Sn", "4a", 0.2416, 0.44, 0.3239], ["Se", "4a", 0.0086, 0.1213, 0.95], ["Se", "4a", 0.0181, 0.1122, 0.7385], ["Se", "4a", 0.0289, 0.8714, 0.2277], ["Se", "4a", 0.0394, 0.8623, 0.4584], ["Se", "4a", 0.2353, 0.6365, 0.1614], ["Se", "4a", 0.2324, 0.6231, 0.9572], ["Se", "4a", 0.2398, 0.8554, 0.8519], ["Se", "4a", 0.2468, 0.6434, 0.3506]], "relaxed_in": "PBE+D3", "starting_structure": "a measured one from the Crystallography Open Database", "before_relaxation": {"space_group": "P2_12_12_1", "cell": {"a": 7.92, "b": 12.666, "c": 18.538}, "sites": [["Cs", "4a", 0.2402, 0.1832, 0.1584], ["Cs", "4a", 0.2488, 0.1242, 0.5498], ["Hg", "4a", 0.0189, 0.9973, 0.3472], ["Sn", "4a", 0.01, 0.4798, 0.6531], ["Sn", "4a", 0.2326, 0.4255, 0.9847], ["Sn", "4a", 0.2382, 0.4464, 0.3223], ["Se", "4a", 0.0059, 0.1164, 0.9496], ["Se", "4a", 0.0127, 0.1059, 0.7381], ["Se", "4a", 0.027, 0.8781, 0.2291], ["Se", "4a", 0.0354, 0.8682, 0.4592], ["Se", "4a", 0.2345, 0.6315, 0.1593], ["Se", "4a", 0.2362, 0.6218, 0.9526], ["Se", "4a", 0.2376, 0.8602, 0.8518], ["Se", "4a", 0.2431, 0.6429, 0.3557]]}}, "values": {"volume_Å3_per_atom": 33.07, "density_g_per_cm3": 5.22, "formation_energy_eV_per_atom": -0.587, "band_gap_eV": 0.95, "least_direct_gap_eV": 0.95, "magnetic_order": "none"}, "measured": ["Measured at an unlisted temperature: a = 7.920 Å, b = 12.666 Å and c = 18.538 Å (Morris et al., Chemistry of Materials, 2013; COD 4001815). The relaxed volume is 0.4% smaller. In the measured cell, the relaxed fractional coordinates put every atom within 0.10 Å of its measured place."], "notes_on_the_results": {"notes": ["Relaxed Cs₂HgSn₃Se₈: space group P2_12_12_1, 56 atoms in the primitive cell, 33.07 Å³ per atom, 5.22 g/cm³", "Neighbours: Cs1 has 11 Se at 3.61 to 4.44 Å, 1 Cs at 4.32 Å, 2 Sn at 4.41 and 4.44 Å and 2 Hg at 4.42 and 4.54 Å [1 more Se at 5.06 Å]. Cs2 has 9 Se at 3.66 to 4.12 Å. Hg has 4 Se (1 at 2.66, 2 at 2.69 and 1 at 2.70 Å) [HgSe₄ tetrahedron, angles 95 to 120°]. Sn1, Sn2 and Sn3 have 4 Se at 2.51 to 2.62 Å [SnSe₄ tetrahedron, angles 97 to 119°]. Se1, Se2 and Se6 have 2 Sn at 2.57 to 2.62 Å (83 to 100° apart) and 3 Cs at 3.66 to 4.44 Å. Se3 has 1 Sn at 2.51 Å, 1 Hg at 2.70 Å (Sn–Se–Hg 95°) and 3 Cs (1 at 3.77, 1 at 3.80 and 1 at 4.44 Å). Se4 has 1 Sn at 2.52 Å, 1 Hg at 2.69 Å (Sn–Se–Hg 95°) and 3 Cs (1 at 3.83, 1 at 3.99 and 1 at 4.16 Å). Se5 has 1 Sn at 2.51 Å, 1 Hg at 2.66 Å (Sn–Se–Hg 103°) and 1 Cs at 3.73 Å. Se7 has 1 Sn at 2.52 Å, 1 Hg at 2.69 Å (Sn–Se–Hg 98°) and 2 Cs at 3.61 and 3.66 Å. Se8 has 2 Sn at 2.59 and 2.60 Å (83° apart) and 2 Cs at 3.89 and 4.14 Å. The shortest Sn–Sn distance is 3.44 Å and Hg–Sn 3.83 Å.", "Formation energy: −0.587 eV per atom, from bcc Cs (space group Im-3m), bcc Hg (space group Im-3m; PBE+D3 puts this form 10 meV per atom lower than α-Hg), white Sn (space group I4_1/amd; PBE+D3 puts this form 49 meV per atom lower than grey Sn) and trigonal Se (space group P3_121).", "Magnetism: no moments survive from a start with parallel spins.", "Band gap (PBE+D3): 0.95 eV, direct, at Γ. The valence bands are as high at a point near k = (0, 0.33, 0), to within 0.01 eV. Here k is in the reciprocal axes of the conventional cell."]}, "run_times": {"this_calculation": ["The learned potential PET-MAD, first guess at the structure, which DFT may not use (56 atoms): 12 s on 4 vCPUs (AMD EPYC).", "PBE+D3 single point, 3 runs (56 atoms): from 56 s (24 k-points) to 2.4 min (6 k-points, spin-polarised) on 16 vCPUs, summing to 4.6 min.", "PBE+D3 relaxation, 2 runs (56 atoms): 74 s (6 k-points, 7 steps) and 94 s (12 k-points, 4 steps) on 16 vCPUs (AMD EPYC).", "PBE+D3 single point with band energies, 2 runs (56 atoms, 12 k-points): 85 s (bands at 11 k-points) and 2.0 min (bands at 40 k-points) on 16 vCPUs (AMD EPYC).", "s-dftd3, D3 dispersion energies at several volumes (56 atoms): 1 s on 4 vCPUs (Intel Xeon).", "Together these used 2.9 vCPU-hours."]}}